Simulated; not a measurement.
{"formula": "Au6AlGe", "space_group": "I4/mmm", "property": "electric field gradients and quadrupole couplings", "method": {"name": "r²SCAN", "program": "dft", "known_error": "These runs use's own PAW data, which differ from the ground state's."}, "notes": ["The gradients are for atoms at rest. Vzz is the tensor's principal value of largest size. A coupling is the size of eQVzz/h, for the isotope's tabulated quadrupole moment Q (Stone, IAEA, INDC(NDS)-0833, 2021). A site's number counts its element's sites in the structure's order.", "Spin–orbit coupling is left out, which can move the gradients at and beside Au. In our tests it moved some heavy elements' by next to nothing, and Bi's in Bi₂Se₃ by over half."], "caution": "Some of these results are doubtful; see the notes after them.", "structure": {"cell": {"a": 5.014, "c": 11.169}, "sites": [["Au", "4e", 0, 0, 0.2411], ["Au", "8g", 0, 0.5, 0.1225], ["Al", "2a", 0, 0, 0], ["Ge", "2b", 0, 0, 0.5]], "relaxed_in": "r²SCAN", "starting_structure": "a calculated one from the Alexandria database"}, "values": {"sites": {"Au1": {"Vzz_1e21_V_per_m2": 2.92, "asymmetry": 0.0, "Vzz_axis": "along c (along its bonds to Al and Ge)", "isotope": "197Au", "quadrupole_coupling_size_MHz": 38.6, "highest_NQR_line_MHz": 19.3}, "Au2": {"Vzz_1e21_V_per_m2": -18.9, "asymmetry": 0.44, "Vzz_axis": "along c (towards a neighbouring Au)", "isotope": "197Au", "quadrupole_coupling_size_MHz": 251, "highest_NQR_line_MHz": 129}, "Al": {"Vzz_1e21_V_per_m2": -1.86, "asymmetry": 0.0, "isotope": "27Al", "quadrupole_coupling_size_MHz": 6.6, "highest_NQR_line_MHz": 1.98}, "Ge": {"Vzz_1e21_V_per_m2": -6.21, "asymmetry": 0.0, "isotope": "73Ge", "quadrupole_coupling_size_MHz": 29.5, "highest_NQR_line_MHz": 4.91}}}, "ground_state": {"method": "r²SCAN", "program": "dft", "energy_above_hull_meV_per_atom": 92, "magnetic_order": "none"}, "notes_on_the_results": {"notes": ["By Löwdin's projections in the DFT code, Au1's d orbitals hold 9.73 electrons, and dxy + dx²−y² − (dxz + dyz)/2 − dz² is +0.06, with z along the axis of Vzz; Au2's d orbitals hold 9.68 electrons, and dxy + dx²−y² − (dxz + dyz)/2 − dz² is +0.01, with z along the axis of Vzz. These counts move charge from anions to cations, so they compare only between sites with like neighbours, and to about 0.03 electron. A positive imbalance makes Vzz more positive, but uneven p orbitals, which aren't counted, often outweigh it.", "The gradient at Au1 and Au2 is less sure than the known error says. Those of linear gold(I) were 11 to 38% too small, and those of square-planar gold(III) up to 1.9 mm/s off, most of all where the measured one is near zero.", "At Al and Ge, a coarser mesh of k-points may change the gradient by up to a quarter, or by 0.04 × 10²¹ V/m² where it is small."]}, "run_times": {"this_property": ["r²SCAN single point with electric field gradients (8 atoms, 3,200 k-points): 2.8 min on 4 vCPUs (Intel Xeon).", "r²SCAN single point with electric field gradients on a coarser k-mesh as a check (8 atoms, 1,600 k-points): 39 s on 4 vCPUs (Intel Xeon).", "r²SCAN single point (8 atoms, 600 k-points): 13 s on 4 vCPUs (AMD EPYC).", "Together these used 15 vCPU-minutes."]}}